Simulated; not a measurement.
{"formula": "YAl3", "space_group": "P6_3/mmc", "property": "pair of antisites", "of": {"defect": "Al and Y on each other's sites", "charge": 0}, "method": {"name": "r²SCAN supercell, relaxed in a fixed cell", "program": "dft", "known_error": "It wasn't checked against measurement; in our tests larger cells changed it by up to 0.52 eV, and may change it by more where the two atoms aren't neighbours or leave their sites."}, "notes": ["Two nearby atoms of unlike elements, from among Al and Y, were exchanged in a supercell of 48 atoms that repeats every 10.9 Å, and all atoms were relaxed in the fixed cell."], "structure": {"cell": {"a": 6.287, "c": 4.589}, "sites": [["Y", "2c", "1/3", "2/3", 0.25], ["Al", "6h", 0.8553, 0.7106, 0.25]], "relaxed_in": "r²SCAN", "starting_structure": "a calculated one from the Materials Project"}, "values": {"energy_to_exchange_two_nearby_atoms_eV": 3.42}, "ground_state": {"method": "r²SCAN", "program": "dft", "energy_above_hull_meV_per_atom": 0, "magnetic_order": "none"}, "notes_on_the_results": {"notes": ["The cheapest pair is Al–Y (3.08 Å), whose exchange takes 3.42 eV.", "The mean distance to the atoms that were nearest to each site goes from 2.77 to 3.11 Å with Y on Al's site (6 Al, which end at 2.87 to 3.28 Å) and from 3.12 to 3.10 Å with Al on Y's site (1 Y and 11 Al, which end at 2.61 to 4.05 Å). Those atoms are each site's nearest before the swap, and needn't be so afterwards. The distances that shorten by 0.4 Å or more, to under 3.6 Å, are 2 Al–Y from 3.56 to 3.03 Å, 2 Al–Al from 3.15 to 2.62 Å and 1 Al–Y from 4.29 to 3.54 Å. In all, 1 Al and 1 Y move by 0.7 to 0.9 Å.", "The final run's finer k-points raised the swap's energy by 0.14 eV, which is included. A learned potential (PET-OMat) gave DFT its first guesses, and found no other low minimum by pushing the atoms around this pair, leaving aside any in which it goes back. Also relaxed: Al–Y (3.15 Å), 0.35 eV higher. That comparison is only on the relaxation's coarser k-points."]}, "run_times": {"this_property": ["The learned potential PET-OMat, relaxations of a supercell with an antisite pair (48 atoms, 2 defect positions): 25 s on 16 vCPUs (Intel Xeon).", "r²SCAN relaxation in a fixed cell, 4 runs (48 atoms, 16 k-points): from 26 s (4 steps) to 50 s (6 steps) on 16 vCPUs, summing to 2.3 min.", "r²SCAN single point, 2 runs: 22 s (8 atoms, 1,176 k-points) and 3.1 min (48 atoms, 196 k-points) on 16 vCPUs (AMD EPYC).", "r²SCAN single point (8 atoms, 96 k-points): 6 s on 4 vCPUs (AMD EPYC).", "Together these used 1.7 vCPU-hours.", "Its runs, timed or not, include those on the perfect crystal."]}}